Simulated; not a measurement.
{"material": "MoSTe on MoSe₂", "family": "stacked monolayers of transition-metal dichalcogenides", "design": {"first": "MoSe2", "second": "MoSTe"}, "what": "The band offsets of one monolayer on another. The barrier for an electron is the second sheet's conduction edge less the first's, and for a hole the first's valence edge less the second's. Where a sheet's two faces are of different elements, the one named last faces the other sheet. A polar sheet's free structure may be given either way up. No sheet's stability was tested. Structures are Cartesian, in Å.", "method": "Each free sheet is relaxed in r²SCAN+rVV10 within its structure type, after a rough relaxation in PBEsol. Its band edges against the vacuum are HSE06's, with r²SCAN's shift by spin–orbit coupling. A slightly strained common cell, relaxed in r²SCAN+rVV10, adds the dipole that joining makes. It stands for a twisted or incommensurate stack, on which the spacing and binding depend. The sheets' mixing of states and screening of each other are left out, as are excitons, and an alloy is one ordered cell. All is in VASP, without spin polarisation.", "check_against_measurements": {"summary": "Five measured barriers for electrons, all between dichalcogenides of Mo, W or Pt, were missed by 0.07 eV on average, and the difference between two that share a sheet by 0.13 eV, against 0.29 for predicting no change. Three are differences of excitons' energies that neglect their binding, so are probably too small (Baranowski 2017, Catanzaro 2023, Zhao 2024), one is converted from a valence offset (Li 2021, with Goryca 2019's gaps), and the only one from tunnelling spectra was missed by 0.26 eV (Zhang 2025). No polar sheet, no sheet of Zr, Hf or Pd, and no gap or binding energy was checked.", "properties": {"barrier for electrons": {"bar": "missed, with only five measured junctions and four independent changes, where it asks for six of each (their error in a change was 0.13 eV, against 0.29 for predicting none)", "least_change_taken_as_resolved": "0.3 eV"}}, "failed": {"barrier for holes": "an error in a change of 1.12 eV, against a bar of 0.35 and 1.07 for predicting no change, mostly through three doubtful measurements among nine"}}, "first": {"name": "MoSe2", "formula": "MoSe2", "structure_type": "trigonal prisms, like MoS₂", "edges_against_the_facing_vacuum_eV": {"r2SCAN": {"valence": -5.551, "conduction": -3.987}, "HSE06": {"valence": -5.744, "conduction": -3.84}, "HSE06_with_spin_orbit_shift": {"valence": -5.643, "conduction": -3.849}}, "edges_in_this_cell's_zone": ["K", "K"], "gap_eV": 1.795, "least_direct_gap_eV": 1.795, "vacuum_rise_from_far_to_facing_side_eV": 0.0, "before_relaxing": {"symbols": ["Se", "Mo", "Se"], "cell": [[3.3536, 0.0, 0.0], [-1.6768, 2.904303, 0.0], [0.0, 0.0, 17.349461]], "positions": [[-0.0, 1.936202, 7.0], [0.0, 0.0, 8.674731], [-0.0, 1.936202, 10.349461]]}, "relaxed": {"symbols": ["Se", "Mo", "Se"], "cell": [[3.307754, 0.0, 0.0], [-1.653877, 2.864599, 0.0], [0.0, 0.0, 17.318361]], "positions": [[-0.0, 1.909733, 7.0], [-0.0, 0.0, 8.65918], [-0.0, 1.909733, 10.318361]]}}, "second": {"name": "MoSTe", "formula": "MoTeS", "structure_type": "trigonal prisms, like MoS₂", "edges_against_the_facing_vacuum_eV": {"r2SCAN": {"valence": -4.525, "conduction": -3.407}, "HSE06": {"valence": -4.752, "conduction": -3.243}, "HSE06_with_spin_orbit_shift": {"valence": -4.738, "conduction": -3.248}}, "edges_in_this_cell's_zone": ["0.06 Å⁻¹ from Γ", "K"], "gap_eV": 1.49, "least_direct_gap_eV": 1.747, "vacuum_rise_from_far_to_facing_side_eV": -1.564, "before_relaxing": {"symbols": ["S", "Mo", "Te"], "cell": [[3.1571, 0.0, 0.0], [-1.57855, 2.734129, 0.0], [0.0, 0.0, 17.622371]], "positions": [[-0.0, 1.822753, 7.0], [0.0, 0.0, 8.576602], [-0.0, 1.822753, 10.622371]]}, "relaxed": {"symbols": ["S", "Mo", "Te"], "cell": [[3.353592, 0.0, 0.0], [-1.676796, 2.904296, 0.0], [0.0, 0.0, 17.358721]], "positions": [[-0.0, 1.936197, 7.0], [-0.0, 0.0, 8.468787], [-0.0, 1.936197, 10.358721]]}}, "alignment": "type II, with electrons in MoSe₂ and holes in MoSTe, 1.01 eV apart", "barriers_from_first_into_second_eV": {"electron": 0.483, "hole": -0.788}, "stack": {"principal_strains": [[0.007, 0.007], [-0.0068, -0.0068]], "spacing_A": 3.733, "rigid_binding_meV_per_A2": 17.86, "rise_of_second_sheet_by_the_dipole_eV": -0.118, "before_relaxing": {"symbols": ["Se", "Mo", "Se", "Se", "Mo", "Se", "Se", "Mo", "Se", "Se", "Mo", "Se", "Se", "Mo", "Se", "Se", "Mo", "Se", "Se", "Mo", "Se", "S", "Mo", "Te", "S", "Mo", "Te", "S", "Mo", "Te", "S", "Mo", "Te", "S", "Mo", "Te", "S", "Mo", "Te", "S", "Mo", "Te"], "cell": [[8.812341, 0.0, 0.0], [4.40617, 7.631711, 0.0], [0.0, 0.0, 24.106082]], "positions": [[8.812341, 5.087807, 7.0], [7.553435, 6.541467, 8.65918], [8.812341, 5.087807, 10.318361], [3.147265, 3.997563, 7.0], [10.7007, 5.451222, 8.65918], [3.147265, 3.997563, 10.318361], [6.29453, 2.907318, 7.0], [5.035623, 4.360978, 8.65918], [6.29453, 2.907318, 10.318361], [9.441794, 1.817074, 7.0], [8.182888, 3.270733, 8.65918], [9.441794, 1.817074, 10.318361], [3.776718, 0.726829, 7.0], [2.517812, 2.180489, 8.65918], [3.776718, 0.726829, 10.318361], [11.330153, 7.268296, 7.0], [5.665076, 1.090244, 8.65918], [11.330153, 7.268296, 10.318361], [5.665077, 6.178052, 7.0], [0.0, 0.0, 8.65918], [5.665077, 6.178052, 10.318361], [11.0107, 4.894393, 17.106082], [10.381247, 6.711467, 15.637295], [11.0107, 4.894393, 13.747361], [7.863435, 3.804149, 17.106082], [7.233982, 5.621222, 15.637295], [7.863435, 3.804149, 13.747361], [1.568906, 1.62366, 17.106082], [9.751794, 3.440733, 15.637295], [1.568906, 1.62366, 13.747361], [4.71617, 2.713904, 17.106082], [4.086718, 4.530978, 15.637295], [4.71617, 2.713904, 13.747361], [7.233982, 0.533415, 17.106082], [6.604529, 2.350489, 15.637295], [7.233982, 0.533415, 13.747361], [8.492888, 7.074882, 17.106082], [3.457265, 1.260244, 15.637295], [8.492888, 7.074882, 13.747361], [5.345623, 5.984638, 17.106082], [0.31, 0.17, 15.637295], [5.345623, 5.984638, 13.747361]]}, "relaxed": {"symbols": ["Se", "Mo", "Se", "Se", "Mo", "Se", "Se", "Mo", "Se", "Se", "Mo", "Se", "Se", "Mo", "Se", "Se", "Mo", "Se", "Se", "Mo", "Se", "S", "Mo", "Te", "S", "Mo", "Te", "S", "Mo", "Te", "S", "Mo", "Te", "S", "Mo", "Te", "S", "Mo", "Te", "S", "Mo", "Te"], "cell": [[8.812341, 0.0, 0.0], [4.40617, 7.631711, 0.0], [0.0, 0.0, 24.41469]], "positions": [[8.812318, 5.087936, 7.000321], [7.55463, 6.542454, 8.651469], [8.813819, 5.088246, 10.305098], [3.147382, 3.997696, 7.000402], [10.700843, 5.450031, 8.651372], [3.14839, 3.996486, 10.305467], [6.29467, 2.907174, 7.000487], [5.036429, 4.360199, 8.652199], [6.296615, 2.906891, 10.307049], [9.441837, 1.817123, 7.000286], [8.182276, 3.271308, 8.651523], [9.438121, 1.818869, 10.302726], [3.776529, 0.726724, 7.000426], [2.517372, 2.180887, 8.652289], [3.775508, 0.729422, 10.306057], [11.329893, 7.268375, 7.000296], [5.664679, 1.090174, 8.653075], [11.327982, 7.263929, 10.302897], [5.66515, 6.177832, 7.0], [-0.000786, 4e-06, 8.65132], [5.667897, 6.179199, 10.297564], [11.010552, 4.894948, 17.41469], [10.381187, 6.712055, 15.937235], [11.009131, 4.896738, 14.034901], [7.863544, 3.804617, 17.412974], [7.234381, 5.620268, 15.937289], [7.862495, 3.802549, 14.033799], [1.568472, 1.623361, 17.41461], [9.752065, 3.440954, 15.936569], [1.573443, 1.622492, 14.037661], [4.716396, 2.713761, 17.412567], [4.085243, 4.530242, 15.937844], [4.715146, 2.713236, 14.033757], [7.233926, 0.534523, 17.413572], [6.60423, 2.351207, 15.937113], [7.235001, 0.537353, 14.037695], [8.493026, 7.074363, 17.413394], [3.45804, 1.25956, 15.937628], [8.493081, 7.073362, 14.035062], [5.345982, 5.983876, 17.413401], [0.31032, 0.170701, 15.938816], [5.343022, 5.983101, 14.042411]]}}, "run_times": ["r²SCAN+rVV10 relaxation of a free sheet in VASP, on 10×10 k-points, 2 runs (3 atoms): 293 to 472 s each on 16 vCPUs (Intel Xeon).", "r²SCAN and HSE06 bands of a free sheet in VASP, on 18×18 k-points, 2 runs (3 atoms): 258 to 262 s each on 16 vCPUs (Intel Xeon).", "r²SCAN bands of a free sheet with spin–orbit coupling in VASP, on 36×36 k-points, 2 runs (3 atoms): 449 to 470 s each on 16 vCPUs (Intel Xeon).", "r²SCAN+rVV10 search for the stack's spacing in VASP, on 3×3 k-points (42 atoms): 2,356 s on 16 vCPUs (Intel Xeon).", "r²SCAN+rVV10 relaxation of the stack in VASP, on 3×3 k-points (42 atoms): 767 s on 16 vCPUs (AMD EPYC).", "r²SCAN+rVV10 energy and dipole of the stack in VASP, on 3×3 k-points (42 atoms): 757 s on 16 vCPUs (Intel Xeon).", "r²SCAN+rVV10 energy and dipole of the stack's lower sheet in VASP, on 3×3 k-points (21 atoms): 365 s on 16 vCPUs (AMD EPYC).", "r²SCAN+rVV10 energy and dipole of the stack's upper sheet in VASP, on 3×3 k-points (21 atoms): 468 s on 16 vCPUs (AMD EPYC)."]}